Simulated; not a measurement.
{"formula": "HfPt", "space_group": "Cmcm", "property": "relaxed structure and ground state", "method": {"name": "PBE", "program": "dft", "in_general": "The crystal is relaxed with density functional theory in a plane-wave PAW code, using PBE, a GGA functional, with spin. DFT starts from a learned potential's guess (PET-MAD or PET-OMat) where that lies near the starting structure, and from the starting structure too where the guess goes far. A few collinear magnetic orders are tried wherever a moment survives, and the relaxation keeps the starting symmetry unless such an order lowers it. All this is at 0 K, for perfectly ordered crystals, without zero-point energy, spin–orbit coupling, a Hubbard U or long-range dispersion forces."}, "values": {"volume_Å3_per_atom": 18.99, "density_g_per_cm3": 16.33, "formation_energy_eV_per_atom": -1.117, "band_gap_eV": 0.0, "magnetic_order": "none"}, "structure": {"cell": {"a": 3.399, "b": 10.363, "c": 4.313}, "sites": [["Hf", "4c", 0, 0.1425, 0.25], ["Pt", "4c", 0, 0.4078, 0.25]], "relaxed_in": "PBE", "starting_structure": "a calculated one from the Materials Project", "before_relaxation": {"space_group": "Cmcm", "cell": {"a": 3.37, "b": 10.32, "c": 4.263}, "sites": [["Hf", "4c", 0, 0.1423, 0.25], ["Pt", "4c", 0, 0.4069, 0.25]]}}, "notes_on_the_results": {"notes": ["Relaxed HfPt: space group Cmcm, 4 atoms in the primitive cell, 18.99 Å³ per atom, 16.33 g/cm³", "Neighbours: Hf has 7 Pt (1 at 2.75, 4 at 2.79 and 2 at 2.97 Å) and 6 Hf (2 at 3.40 and 4 at 3.54 Å). Pt has 7 Hf (1 at 2.75, 4 at 2.79 and 2 at 2.97 Å) and 2 Pt at 2.88 Å.", "Formation energy: −1.117 eV per atom, from hcp Hf (space group P6_3/mmc) and fcc Pt (space group Fm-3m).", "Magnetism: no moments. No lower state came from starting with parallel spins.", "Band gap (PBE): none, so it is a metal. The density of states at the Fermi level, averaged over about 0.1 eV, is 0.45 per eV per atom."]}, "run_times": {"this_calculation": ["PBE single point, 4 runs (4 atoms): from 4 s (432 k-points, light settings) to 9 s (144 k-points, spin-polarised) on 4 vCPUs, summing to 24 s.", "PBE relaxation (4 atoms, 540 k-points, 6 steps): 10 s on 4 vCPUs (AMD EPYC).", "PBE relaxation (4 atoms, 3,000 k-points, 5 steps): 21 s on 16 vCPUs (Intel Xeon).", "PBE single point with band energies (4 atoms, 576 k-points, bands at 446 k-points): 14 s on 4 vCPUs (AMD EPYC).", "Together these used 8.8 vCPU-minutes."]}}